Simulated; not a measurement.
{"material": "amorphous Si₉₅H₅ at 2.404 g/cm³", "nominal_atomic_percent": {"H": 5.0, "Si": 95.0}, "how_its_cells_were_made": "Learned potentials (NEPs) cooled 6 melts of about 104 atoms (starting temperature 1900 to 2200 K) at 4.3 to 18 K/ps, at the stated density. Of several coolings of each, the amorphous one of lowest energy was annealed by the learned potential PET-MAD. The amorphous ones were 5 from NEP89 and 1 from the NEP fitted to PBEsol. VASP, in r²SCAN+rVV10 without spin, then relaxed each glass's atoms at 0 K. Springs hindered gas molecules from forming while it was hot. The density is an input. So fast a quench leaves far more dangling bonds than a real film has, and the composition may really crystallise or unmix.", "cell": "Number 6 of 6. One cell's values scatter about the glass's.", "atoms_in_the_cell": {"H": 6, "Si": 100}, "structure": {"method": "A learned potential's quench, last relaxed in r²SCAN+rVV10 by our DFT code.", "cubic_cell_side_angstrom": 12.481, "positions_angstrom": {"H": [[9.08, 9.69, 9.84], [11.51, 8.64, 0.52], [8.38, 9.94, 11.48], [11.56, 10.67, 12.31], [9.62, 8.49, 11.83], [10.31, 0.49, 2.93]], "Si": [[3.05, 7.85, 3.86], [7.74, 0.4, 10.52], [0.44, 11.13, 0.23], [7.59, 0.51, 8.21], [10.92, 3.57, 4.15], [8.82, 6.02, 10.37], [7.04, 6.95, 11.71], [6.24, 2.49, 2.96], [0.18, 5.03, 9.87], [0.35, 2.03, 2.64], [9.29, 4.99, 5.12], [6.64, 0.23, 2.51], [4.13, 4.81, 5.36], [7.5, 4.21, 6.38], [10.66, 0.03, 4.3], [4.12, 4.96, 1.47], [5.82, 1.66, 11.07], [8.23, 9.52, 8.63], [0.37, 0.79, 6.73], [12.15, 7.76, 11.99], [8.5, 7.15, 8.33], [12.36, 10.9, 4.24], [3.17, 0.4, 4.58], [3.23, 11.41, 2.81], [5.15, 0.98, 5.67], [5.8, 3.17, 5.16], [1.33, 8.19, 2.39], [11.32, 1.01, 9.49], [0.15, 0.88, 0.67], [0.15, 5.16, 3.77], [6.25, 9.11, 2.11], [5.58, 5.15, 12.18], [4.47, 9.63, 3.52], [8.53, 11.89, 1.32], [2.54, 11.61, 9.41], [3.84, 6.5, 9.2], [2.26, 10.12, 7.32], [1.81, 2.31, 7.85], [5.46, 3.01, 9.16], [8.3, 5.67, 3.07], [1.9, 7.47, 0.3], [5.87, 9.82, 9.22], [12.41, 9.68, 8.12], [1.13, 10.5, 2.32], [1.96, 4.15, 4.84], [9.09, 11.37, 7.4], [6.5, 7.07, 3.19], [7.83, 3.7, 1.88], [11.01, 5.83, 11.31], [4.45, 6.08, 3.46], [11.84, 7.24, 3.14], [5.43, 10.14, 0.21], [11.33, 8.84, 4.69], [2.1, 5.21, 0.48], [10.26, 2.39, 7.84], [8.8, 8.04, 0.51], [1.24, 1.05, 9.69], [1.53, 6.89, 9.28], [10.24, 1.04, 0.72], [4.19, 4.55, 10.34], [0.49, 8.78, 10.13], [4.15, 2.74, 2.0], [5.32, 12.44, 7.9], [3.64, 8.85, 11.87], [10.03, 6.54, 1.82], [7.48, 11.04, 11.89], [7.06, 3.41, 12.17], [11.8, 7.9, 6.72], [4.0, 1.41, 0.06], [2.89, 8.02, 6.15], [1.25, 6.65, 7.0], [0.44, 4.21, 1.7], [9.96, 2.9, 2.06], [8.84, 11.38, 5.14], [1.58, 11.64, 5.69], [1.98, 3.98, 11.01], [11.35, 11.76, 7.97], [4.79, 11.82, 10.1], [11.39, 4.43, 7.93], [10.85, 4.63, 0.79], [8.52, 9.7, 2.17], [4.1, 1.96, 7.66], [5.24, 7.94, 10.4], [2.42, 2.28, 3.53], [4.75, 12.06, 1.24], [1.94, 10.26, 11.13], [7.81, 2.9, 8.31], [5.78, 9.86, 5.37], [11.09, 1.84, 5.67], [0.99, 4.29, 6.9], [4.48, 6.5, 6.98], [8.6, 3.65, 10.41], [9.06, 9.2, 4.4], [7.19, 8.01, 5.19], [6.65, 11.91, 4.7], [9.69, 1.64, 11.04], [4.65, 10.27, 7.3], [10.18, 6.25, 6.97], [1.81, 1.8, 11.78], [6.81, 6.44, 6.91]]}}, "density": {"method": "It's an input.", "g_per_cm3": 2.4}, "pressure": {"method": "The static pressure at that density, in r²SCAN+rVV10 by our DFT code.", "known_error": "It was within 1.5 GPa of VASP's in 19 films. It depends on the quench, and isn't a prediction of a deposited film's stress.", "gpa": 4.1}, "thermal_conductivity": {"method": "Calculated by the harmonic theory of Allen and Feldman, in r²SCAN+rVV10 without spin, by our plane-wave PAW DFT code. That relaxed the cell's atoms again at its volume, to 0.003 eV/Å, and found its force constants by perturbation theory, at 500 eV and the k-point (¼, ¼, ¼). They were interpolated to 4×4×4 wavevectors. The long-ranged forces of the Born charges are left out in this cell, where the filled and empty levels at that k-point, which may be a defect's, lie within 0.5 eV, and the levels there are smeared by 0.05 eV. A mode's diffusivity sums its couplings to the others by the heat flux, and we gave that sum's delta function a Gaussian's standard deviation of 1.1 meV, which is four spacings of the lower half of the modes. The modes have Bose–Einstein statistics, and the structure is frozen at every temperature. Anharmonicity, the long free paths of sound waves, any electrons' heat and a film's interfaces are left out.", "known_error": "It failed its check, and can read far too low. For 17 films of silicon nitride, silicon and carbon at room temperature, it gave a median 0.7 of the measured value, and 0.4 to 1.0 for eight in ten. It told them apart no better than one constant does. Hydrogenated silicon came out at a third of the measured value, and a bulk diamond-like carbon at under a tenth. Three carbon films read 0.8 to 1.5 at room temperature, and 0.4 to 0.9 at 100 K.", "cautions": ["Some of these results are doubtful; see the notes after them."], "at_300_k_w_per_m_k": 0.75, "along_x_y_and_z_at_300_k_w_per_m_k": [0.804, 0.767, 0.679], "by_temperature_w_per_m_k": {"100 K": 0.442, "150 K": 0.584, "200 K": 0.667, "250 K": 0.718, "300 K": 0.75, "400 K": 0.785, "500 K": 0.803, "600 K": 0.814}, "notes_on_the_results": {"cautions": ["In this cell, halving or doubling the Gaussian changes the value at 100 K by 15%."]}}, "run_times": ["r²SCAN+rVV10 relaxation, perturbation theory and Allen–Feldman sums in our DFT code (106 atoms): 1,513 s on 16 vCPUs (AMD EPYC)."]}